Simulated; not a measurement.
{"series": "On fluorinated rutile SnO₂(110), with 9.3 F per nm², one Sn atom takes one SCH₃ after another", "what_changes": "their number", "about": "These values are gathered from the members' own records, and the series may have further members that aren't given here. A pair of members is compared in the methods that have both. The methods disagree on it if two put it in opposite orders, each by more than any stated margin, and it's otherwise too close to tell if one is within that margin. Signs are counted likewise. A percentage is null where the mean size is within the margin. Agreement between methods doesn't show that they're right.", "quantities": [{"quantity": "the energy to take up the last ligand from its acid, in eV", "methods_and_checks": ["A model of a step in thermal atomic layer etching. Materials and reagents are varied systematically, so this pair needn't be a known or workable etch. Each value is the energy of its equation's right side less the left, so a large positive one is a very unfavourable step. What isn't in square brackets is a gas. Each gas is the one written molecule, though some would condense or form dimers, as those of Al and Ga do strongly. Plane-wave PAW DFT, with no zero-point terms. Learned potentials proposed the structures, r²SCAN+rVV10 converged them, and any other method is a single point on those. RPBE has no dispersion term, so can put a state that dispersion binds, as it does a large adsorbed molecule, far too high. This sort missed our check against the temperatures at which chlorosilanes and TiCl₄ begin to etch fluoride powders, which tests only an order. Over 17 cases, the energy of an atom's whole removal from one flat face in r²SCAN+rVV10 put 28 of 38 like pairs (74%) in the measured order, where the mark was 75% and chance gives 50%. Those cases rest on seven slabs, and no other ligand or sort of surface was tested. With two or more ligands on the atom, one search alone can miss a far lower form. "], "members": [{"member": "1", "note": "[surface] + CH₃SH → [Sn with 1 SCH₃] + HF. In the surface with 1 SCH₃ on its Sn atom and 1 F fewer, the gap has all but closed in r²SCAN+rVV10, and the methods can differ much over that. Its own record lists a doubt.", "r²SCAN+rVV10": -0.08, "HSE06-D3(BJ)": -0.24, "rev-vdW-DF2": -0.32, "RPBE": 0.13}, {"member": "2", "note": "[Sn with 1 SCH₃] + CH₃SH → [Sn with 2 SCH₃] + HF. In the surface with 1 SCH₃ on its Sn atom and 1 F fewer, the gap has all but closed in r²SCAN+rVV10, and the methods can differ much over that. With 2 SCH₃, 2 of the surface's own O have changed site. That state's energy includes this, on which the methods can differ much. By a learned potential, the surface with 2 SCH₃ on its Sn atom and 2 F fewer is metastable by about 2.5 eV. Its own record lists a doubt.", "r²SCAN+rVV10": 1.4, "HSE06-D3(BJ)": 1.1, "rev-vdW-DF2": 1.06, "RPBE": 0.94}, {"member": "3", "note": "[Sn with 2 SCH₃] + CH₃SH → [Sn with 3 SCH₃] + HF. With 2 SCH₃, 2 of the surface's own O have changed site. That state's energy includes this, on which the methods can differ much. With 3 SCH₃, 2 of the surface's own O have changed site. That state's energy includes this, on which the methods can differ much. By a learned potential, the surface with 2 SCH₃ on its Sn atom and 2 F fewer is metastable by about 2.5 eV. Its own record lists a doubt.", "r²SCAN+rVV10": -0.03, "HSE06-D3(BJ)": -0.2, "rev-vdW-DF2": -0.24, "RPBE": 0.2}, {"member": "4", "note": "[Sn with 3 SCH₃] + CH₃SH → [Sn with 4 SCH₃] + HF. With 3 SCH₃, 2 of the surface's own O have changed site. That state's energy includes this, on which the methods can differ much. On the surface SnC₄H₁₂S₄ is held as a cation, with a Bader charge of +0.5. With 4 SCH₃, 1 of the surface's own O has changed site. That state's energy includes this, on which the methods can differ much. With 4 SCH₃, the Sn atom has moved 5.9 Å from its site, and is already partly removed. By a learned potential, the surface with 4 SCH₃ on its Sn atom and 4 F fewer is metastable by about 2.8 eV. Its own record lists a doubt.", "r²SCAN+rVV10": 1.26, "HSE06-D3(BJ)": 0.93, "rev-vdW-DF2": 0.93, "RPBE": 0.48}], "agreement": {"margin": 0.03, "all methods but RPBE": {"on_each_member's_sign": {"agree": 3, "disagree": 0, "too_close_to_tell": 1}, "on_each_pair's_order": {"agree": 6, "disagree": 0}}, "all methods": {"on_each_member's_sign": {"agree": 2, "disagree": 2}, "on_each_pair's_order": {"agree": 6, "disagree": 0}}, "HSE06-D3(BJ) against r²SCAN+rVV10": {"on_each_member's_sign": {"agree": 3, "disagree": 0, "too_close_to_tell": 1}, "on_each_pair's_order": {"agree": 6, "disagree": 0}, "mean_difference": -0.24, "mean_absolute_difference_as_percent_of_the_mean_size": 34.7, "mean_absolute_difference_in_changes_between_members_as_percent_of_their_mean_size": 11.2}, "rev-vdW-DF2 against r²SCAN+rVV10": {"on_each_member's_sign": {"agree": 3, "disagree": 0, "too_close_to_tell": 1}, "on_each_pair's_order": {"agree": 6, "disagree": 0}, "mean_difference": -0.28, "mean_absolute_difference_as_percent_of_the_mean_size": 40.4, "mean_absolute_difference_in_changes_between_members_as_percent_of_their_mean_size": 8.4}, "RPBE against r²SCAN+rVV10": {"on_each_member's_sign": {"agree": 2, "disagree": 1, "too_close_to_tell": 1}, "on_each_pair's_order": {"agree": 6, "disagree": 0}, "mean_difference": -0.2, "mean_absolute_difference_as_percent_of_the_mean_size": 60.6, "mean_absolute_difference_in_changes_between_members_as_percent_of_their_mean_size": 64.6}}}, {"quantity": "the energy for the atom to leave with its ligands, in eV", "methods_and_checks": ["A model of a step in thermal atomic layer etching. Materials and reagents are varied systematically, so this pair needn't be a known or workable etch. Each value is the energy of its equation's right side less the left, so a large positive one is a very unfavourable step. What isn't in square brackets is a gas. Each gas is the one written molecule, though some would condense or form dimers, as those of Al and Ga do strongly. Plane-wave PAW DFT, with no zero-point terms. Learned potentials proposed the structures, r²SCAN+rVV10 converged them, and any other method is a single point on those. RPBE has no dispersion term, so can put a state that dispersion binds, as it does a large adsorbed molecule, far too high. This sort missed our check against the temperatures at which chlorosilanes and TiCl₄ begin to etch fluoride powders, which tests only an order. Over 17 cases, the energy of an atom's whole removal from one flat face in r²SCAN+rVV10 put 28 of 38 like pairs (74%) in the measured order, where the mark was 75% and chance gives 50%. Those cases rest on seven slabs, and no other ligand or sort of surface was tested. With two or more ligands on the atom, one search alone can miss a far lower form. "], "members": [{"member": "1", "note": "[Sn with 1 SCH₃] → [vacancy] + SnF₃(SCH₃). In the surface with 1 SCH₃ on its Sn atom and 1 F fewer, the gap has all but closed in r²SCAN+rVV10, and the methods can differ much over that. Its own record lists a doubt.", "r²SCAN+rVV10": 5.69, "HSE06-D3(BJ)": 5.52, "rev-vdW-DF2": 4.61, "RPBE": 2.22}, {"member": "2", "note": "[Sn with 2 SCH₃] → [vacancy] + SnF₂(SCH₃)₂. With 2 SCH₃, 2 of the surface's own O have changed site. That state's energy includes this, on which the methods can differ much. By a learned potential, the surface with 2 SCH₃ on its Sn atom and 2 F fewer is metastable by about 2.5 eV. Its own record lists a doubt.", "r²SCAN+rVV10": 4.11, "HSE06-D3(BJ)": 4.13, "rev-vdW-DF2": 3.33, "RPBE": 1.15, "ωB97M-V": 4.04}, {"member": "3", "note": "[Sn with 3 SCH₃] → [vacancy] + SnF(SCH₃)₃. With 3 SCH₃, 2 of the surface's own O have changed site. That state's energy includes this, on which the methods can differ much. By a learned potential, the surface with 3 SCH₃ on its Sn atom and 3 F fewer is metastable by about 2.0 eV. Its own record lists a doubt.", "r²SCAN+rVV10": 4.09, "HSE06-D3(BJ)": 4.15, "rev-vdW-DF2": 3.49, "RPBE": 0.97}, {"member": "4", "note": "[Sn with 4 SCH₃] → [vacancy] + Sn(SCH₃)₄. On the surface SnC₄H₁₂S₄ is held as a cation, with a Bader charge of +0.5. With 4 SCH₃, 1 of the surface's own O has changed site. That state's energy includes this, on which the methods can differ much. With 4 SCH₃, the Sn atom has moved 5.9 Å from its site, and is already partly removed. By a learned potential, the surface with 4 SCH₃ on its Sn atom and 4 F fewer is metastable by about 2.8 eV. Its own record lists a doubt.", "r²SCAN+rVV10": 2.84, "HSE06-D3(BJ)": 3.05, "rev-vdW-DF2": 2.53, "RPBE": 0.62, "ωB97M-V": 2.82}], "agreement": {"margin": 0.03, "all methods but RPBE": {"on_each_member's_sign": {"agree": 4, "disagree": 0}, "on_each_pair's_order": {"agree": 5, "disagree": 0, "too_close_to_tell": 1}}, "all methods": {"on_each_member's_sign": {"agree": 4, "disagree": 0}, "on_each_pair's_order": {"agree": 5, "disagree": 1}}, "HSE06-D3(BJ) against r²SCAN+rVV10": {"on_each_member's_sign": {"agree": 4, "disagree": 0}, "on_each_pair's_order": {"agree": 5, "disagree": 0, "too_close_to_tell": 1}, "mean_difference": 0.03, "mean_absolute_difference_as_percent_of_the_mean_size": 2.7, "mean_absolute_difference_in_changes_between_members_as_percent_of_their_mean_size": 13.8}, "rev-vdW-DF2 against r²SCAN+rVV10": {"on_each_member's_sign": {"agree": 4, "disagree": 0}, "on_each_pair's_order": {"agree": 5, "disagree": 0, "too_close_to_tell": 1}, "mean_difference": -0.693, "mean_absolute_difference_as_percent_of_the_mean_size": 16.6, "mean_absolute_difference_in_changes_between_members_as_percent_of_their_mean_size": 29.1}, "ωB97M-V against r²SCAN+rVV10": {"on_each_member's_sign": {"agree": 2, "disagree": 0}, "on_each_pair's_order": {"agree": 1, "disagree": 0}, "mean_difference": -0.045, "mean_absolute_difference_as_percent_of_the_mean_size": 1.3, "mean_absolute_difference_in_changes_between_members_as_percent_of_their_mean_size": 3.9}, "RPBE against r²SCAN+rVV10": {"on_each_member's_sign": {"agree": 4, "disagree": 0}, "on_each_pair's_order": {"agree": 5, "disagree": 0, "too_close_to_tell": 1}, "mean_difference": -2.94, "mean_absolute_difference_as_percent_of_the_mean_size": 70.4, "mean_absolute_difference_in_changes_between_members_as_percent_of_their_mean_size": 45.6}}}, {"quantity": "the energy of the whole removal from this site, in eV", "methods_and_checks": ["A model of a step in thermal atomic layer etching. Materials and reagents are varied systematically, so this pair needn't be a known or workable etch. Each value is the energy of its equation's right side less the left, so a large positive one is a very unfavourable step. What isn't in square brackets is a gas. Each gas is the one written molecule, though some would condense or form dimers, as those of Al and Ga do strongly. Plane-wave PAW DFT, with no zero-point terms. Learned potentials proposed the structures, r²SCAN+rVV10 converged them, and any other method is a single point on those. RPBE has no dispersion term, so can put a state that dispersion binds, as it does a large adsorbed molecule, far too high. This sort missed our check against the temperatures at which chlorosilanes and TiCl₄ begin to etch fluoride powders, which tests only an order. Over 17 cases, the energy of an atom's whole removal from one flat face in r²SCAN+rVV10 put 28 of 38 like pairs (74%) in the measured order, where the mark was 75% and chance gives 50%. Those cases rest on seven slabs, and no other ligand or sort of surface was tested. With two or more ligands on the atom, one search alone can miss a far lower form. "], "members": [{"member": "1", "note": "[surface] + CH₃SH → [vacancy] + SnF₃(SCH₃) + HF. Its own record lists a doubt.", "r²SCAN+rVV10": 5.61, "HSE06-D3(BJ)": 5.28, "rev-vdW-DF2": 4.29, "RPBE": 2.35, "ωB97M-V": 5.62}, {"member": "2", "note": "[surface] + 2 CH₃SH → [vacancy] + SnF₂(SCH₃)₂ + 2 HF. Its own record lists a doubt.", "r²SCAN+rVV10": 5.43, "HSE06-D3(BJ)": 4.99, "rev-vdW-DF2": 4.08, "RPBE": 2.22, "ωB97M-V": 5.43}, {"member": "3", "note": "[surface] + 3 CH₃SH → [vacancy] + SnF(SCH₃)₃ + 3 HF. Its own record lists a doubt.", "r²SCAN+rVV10": 5.38, "HSE06-D3(BJ)": 4.81, "rev-vdW-DF2": 3.99, "RPBE": 2.24, "ωB97M-V": 5.37}, {"member": "4", "note": "[surface] + 4 CH₃SH → [vacancy] + Sn(SCH₃)₄ + 4 HF. Its own record lists a doubt.", "r²SCAN+rVV10": 5.39, "HSE06-D3(BJ)": 4.64, "rev-vdW-DF2": 3.96, "RPBE": 2.37, "ωB97M-V": 5.34}], "agreement": {"margin": 0.03, "all methods but RPBE": {"on_each_member's_sign": {"agree": 4, "disagree": 0}, "on_each_pair's_order": {"agree": 5, "disagree": 0, "too_close_to_tell": 1}}, "all methods": {"on_each_member's_sign": {"agree": 4, "disagree": 0}, "on_each_pair's_order": {"agree": 2, "disagree": 2, "too_close_to_tell": 2}}, "HSE06-D3(BJ) against r²SCAN+rVV10": {"on_each_member's_sign": {"agree": 4, "disagree": 0}, "on_each_pair's_order": {"agree": 5, "disagree": 0, "too_close_to_tell": 1}, "mean_difference": -0.522, "mean_absolute_difference_as_percent_of_the_mean_size": 9.6, "mean_absolute_difference_in_changes_between_members_as_percent_of_their_mean_size": 190.4}, "rev-vdW-DF2 against r²SCAN+rVV10": {"on_each_member's_sign": {"agree": 4, "disagree": 0}, "on_each_pair's_order": {"agree": 5, "disagree": 0, "too_close_to_tell": 1}, "mean_difference": -1.37, "mean_absolute_difference_as_percent_of_the_mean_size": 25.2, "mean_absolute_difference_in_changes_between_members_as_percent_of_their_mean_size": 50.7}, "ωB97M-V against r²SCAN+rVV10": {"on_each_member's_sign": {"agree": 4, "disagree": 0}, "on_each_pair's_order": {"agree": 5, "disagree": 0, "too_close_to_tell": 1}, "mean_difference": -0.0125, "mean_absolute_difference_as_percent_of_the_mean_size": 0.3, "mean_absolute_difference_in_changes_between_members_as_percent_of_their_mean_size": 26.0}, "RPBE against r²SCAN+rVV10": {"on_each_member's_sign": {"agree": 4, "disagree": 0}, "on_each_pair's_order": {"agree": 2, "disagree": 1, "too_close_to_tell": 3}, "mean_difference": -3.16, "mean_absolute_difference_as_percent_of_the_mean_size": 57.9, "mean_absolute_difference_in_changes_between_members_as_percent_of_their_mean_size": 108.2}}}]}